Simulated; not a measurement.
{"formula": "AgAlSnTe4", "space_group": "I-4", "property": "effective masses", "method": {"name": "r²SCAN+rVV10 without spin–orbit coupling or phonons, as the bare bands' conductivity masses, averaged over each edge's carriers at 300 K", "program": "The DFT code and BoltzTraP2 26.3.1", "known_error": "In our tests against HSE06 with spin–orbit coupling, r²SCAN's mean masses were 8% off for the electrons of 12 semiconductors and 13% off for the holes of nine, which were mostly too light."}, "notes": ["A carrier's mass is the harmonic mean over directions.", "The distance to the next band is the least at one k-point, among the states within 0.1 eV of the edge.", "Spin–orbit coupling on its heavy atoms can change the masses markedly.", "Spin–orbit coupling splits a degenerate valence top, and can make the holes' density-of-states mass lighter.", "Coordinates of k are in the reciprocal axes of the conventional cell.", "The remaining notes are on the crystal's structure and ground state.", "r²SCAN+rVV10 puts Cu's and Ag's filled d levels too high, so such a compound's gap is typically 0.6 to 1.1 eV too narrow, and can close.", "With spin–orbit coupling a gap in r²SCAN+rVV10 is usually too narrow, so it needn't be nearer the real one than the gap without."], "structure": {"cell": {"a": 6.252, "c": 11.812}, "sites": [["Ag", "2a", 0, 0, 0], ["Al", "2c", 0, 0.5, 0.25], ["Sn", "2b", 0, 0, 0.5], ["Te", "8g", 0.2382, 0.2608, 0.6424]], "relaxed_in": "r²SCAN+rVV10", "starting_structure": "a calculated one, made by putting other elements into a structure from the Materials Project or the Crystallography Open Database and relaxing it with the learned potential PET-OMat"}, "values": {"electron_mass_mₑ": 0.4, "electron_masses_by_direction_mₑ": {"in the ab plane": 0.48, "along c": 0.3}, "electron_density_of_states_mass_mₑ": 0.39, "effective_density_of_conduction_states_at_300_K_per_cm3": 6.1e+18, "conduction_bottom_at": "zone-boundary point k = (0, 0, 1)", "distance_to_the_next_conduction_band_eV": 1.27, "hole_mass_mₑ": 0.51, "hole_masses_by_direction_mₑ": {"in the ab plane": 0.48, "along c": 0.59}, "hole_density_of_states_mass_mₑ": 1.1, "effective_density_of_valence_states_at_300_K_per_cm3": 2.9e+19, "valence_top_at": "Γ", "distance_to_the_next_valence_band_eV": 0.0}, "ground_state": {"method": "r²SCAN+rVV10", "program": "dft", "energy_above_hull_meV_per_atom": 8, "magnetic_order": "none"}, "notes_on_the_results": {"notes": ["Two bands meet at the valence top."]}, "run_times": {"this_property": ["r²SCAN+rVV10 single point with band energies (7 atoms, 5×5×5 k-mesh, bands at 39 k-points): 23 s on 4 vCPUs (AMD EPYC).", "r²SCAN+rVV10 single point with band energies, 5 runs (7 atoms, 5×5×5 k-mesh): from 14 s to 19 s (both of those: bands at 320 k-points) on 16 vCPUs (AMD EPYC), summing to 80 s.", "BoltzTraP2, band interpolation and Boltzmann transport (7 atoms, 4 bands, 806 irreducible k-points): 22 s on 4 vCPUs (Intel Xeon).", "Together these used 24 vCPU-minutes."]}}